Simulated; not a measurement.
{"formula": "Rb2NaVSe4", "space_group": "Fddd", "property": "spin–orbit splittings at the band edges", "method": {"name": "r²SCAN with spin–orbit coupling", "program": "dft", "known_error": "In our tests on 11 semiconductors with no atom heavier than tellurium, r²SCAN's split-off energies were typically 5% under the measured ones (in Carrier and Wei, arXiv:cond-mat/0403409), while its gaps are usually too narrow, and its spin splittings have had only one test against measurement (Sakano et al., arXiv:1205.3005)."}, "notes": ["The bands, and so the gap, were made self-consistent with spin–orbit coupling, with no atom moved.", "The crystal has an inversion, which with time reversal keeps every level twofold, so no band's spins are split.", "The remaining notes are on the crystal's structure and ground state.", "The gap in r²SCAN+rVV10 is typically 20 to 30% too narrow, by our tests."], "values": {"r²SCAN_gap_without_the_coupling_eV": 1.49, "r²SCAN_gap_with_the_coupling_eV": 1.48, "valence_top_at": "Γ", "conduction_bottom_at": "Γ", "valence_spin_splitting_meV": 0, "valence_spin_splitting_coefficient_α_eV_Å": 0, "conduction_spin_splitting_meV": 0, "conduction_spin_splitting_coefficient_α_eV_Å": 0}, "structure": {"origin_choice": 2, "cell": {"a": 6.688, "b": 13.432, "c": 23.277}, "sites": [["Rb", "16g", 0.125, 0.125, 0.4433], ["Na", "8a", 0.125, 0.125, 0.125], ["V", "8b", 0.125, 0.125, 0.625], ["Se", "32h", 0.0666, 0.2747, 0.9322]], "relaxed_in": "r²SCAN+rVV10", "starting_structure": "a calculated one, made by putting other elements into a structure from the Materials Project or the Crystallography Open Database and relaxing it with the learned potential PET-OMat"}, "ground_state": {"method": "r²SCAN+rVV10", "program": "dft", "energy_above_hull_meV_per_atom": 31, "magnetic_order": "none"}, "notes_on_the_results": {"notes": ["Without the coupling, neither edge is a threefold level that lies clear of the other bands, so no split-off energy is given."]}, "run_times": {"this_property": ["r²SCAN single point, 2 runs (16 atoms): 16 s (20 k-points) and 34 s (81 k-points) on 4 vCPUs (Intel Xeon).", "r²SCAN single point with band energies, 2 runs (16 atoms, 20 k-points): 10 s (bands at 4 k-points) and 24 s (bands at 27 k-points) on 4 vCPUs.", "r²SCAN+SOC single point with band energies (16 atoms, 20 k-points, with a search for the band edges over many further k-points): 27 s on 16 vCPUs (Intel Xeon).", "Together these used 13 vCPU-minutes."]}}